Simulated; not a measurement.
{"formula": "Sm(NO3)3·6H2O", "space_group": "P-1", "property": "effective masses", "method": {"name": "r²SCAN+rVV10 without spin–orbit coupling or phonons, as the bare bands' conductivity masses, averaged over each edge's carriers at 300 K", "program": "Our DFT code and BoltzTraP2 26.3.1"}, "notes": ["A carrier's mass is the harmonic mean over directions.", "The distance to the next band is the least at one k-point, among the states within 0.1 eV of the edge.", "A density-of-states mass gives the effective density of states at 300 K, and can lie under the conductivity mass where a band isn't parabolic.", "Real 4f levels, which are left out, can lie within the gap, and then take the place of a band edge.", "Values are capped at 50 mₑ. A heavier mass is only rough, and the interpolation's noise can make it far too light.", "Coordinates of k are in the reciprocal axes of the conventional cell.", "The remaining notes are on the crystal's structure and ground state.", "Sm is calculated as trivalent, with its 4f electrons held in the core, so their moment and levels are left out. Its PAW file is pslibrary's, regenerated with an added f projector that was set by agreement with VASP.", "Sm's empty 4f level may really lie below the conduction band, and narrow the gap.", "The gap in r²SCAN+rVV10 is usually too narrow, unless a real 4f level lies inside it."], "caution": "The crystal's structure or ground state is in some doubt; see the notes after the results.", "structure": {"cell": {"a": 6.563, "b": 9.065, "c": 11.473, "alpha": 108.31, "beta": 92.1, "gamma": 113.12}, "sites": [["N", "2i", 0.0515, 0.2292, 0.3139], ["N", "2i", 0.256, 0.3308, 0.6764], ["N", "2i", 0.2669, 0.3383, 1.0057], ["H", "2i", 0.1731, 0.6307, 0.8033], ["H", "2i", 0.2307, 0.0344, 0.0089], ["H", "2i", 0.2442, 0.024, 0.5127], ["H", "2i", 0.1902, 0.5955, 0.4708], ["H", "2i", 0.2396, 0.6099, 0.1158], ["H", "2i", 0.2534, 0.8604, 0.9758], ["H", "2i", 0.2702, 0.8514, 0.4531], ["H", "2i", 0.394, 0.6684, 0.8851], ["H", "2i", 0.4537, 0.7597, 0.2105], ["H", "2i", 0.4275, 0.6603, 0.4387], ["H", "2i", 0.4428, 0.8187, 0.6334], ["H", "2i", 0.4451, 0.8375, 0.7763], ["Sm", "2i", 0.1014, 0.9048, 0.2261], ["O", "2i", 0.0215, 0.3609, 0.3483], ["O", "2i", 0.0528, 0.1557, 0.2003], ["O", "2i", 0.0792, 0.1596, 0.3891], ["O", "2i", 0.1071, 0.3662, 0.7275], ["O", "2i", 0.1205, 0.3862, 0.9821], ["O", "2i", 0.2299, 0.9491, 0.043], ["O", "2i", 0.2611, 0.1899, 0.6738], ["O", "2i", 0.2533, 0.1957, 0.9318], ["O", "2i", 0.2444, 0.9423, 0.4342], ["O", "2i", 0.2987, 0.7267, 0.1761], ["O", "2i", 0.3034, 0.7229, 0.8635], ["O", "2i", 0.3239, 0.6999, 0.4839], ["O", "2i", 0.3901, 0.4258, 0.6315], ["O", "2i", 0.4209, 0.427, 0.0972], ["O", "2i", 0.4851, 0.1026, 0.2801]], "relaxed_in": "r²SCAN+rVV10", "starting_structure": "a calculated one from the Materials Project"}, "values": {"electron_mass_mₑ": 22, "electron_masses_by_direction_mₑ": {"at 5° from a": 11, "at 18° from b": 39, "at 4° from the normal to the ab plane": 50}, "electron_density_of_states_mass_mₑ": 9.5, "effective_density_of_conduction_states_at_300_K_per_cm3": 7.3e+20, "conduction_bottom_at": "zone-boundary point k = (0, 0.5, 0)", "distance_to_the_next_conduction_band_eV": 0.05, "hole_mass_mₑ": 39, "hole_masses_by_direction_mₑ": {"at 3° from b": 15, "at 29° from [111]": "over 50", "at 9° from [10−1]": "over 50"}, "hole_density_of_states_mass_mₑ": 16, "effective_density_of_valence_states_at_300_K_per_cm3": 1.7e+21, "valence_top_at": "zone-boundary point k = (0, 0.5, 0)", "distance_to_the_next_valence_band_eV": 0.0}, "ground_state": {"method": "r²SCAN+rVV10", "program": "our DFT code", "energy_above_hull_meV_per_atom": 0, "magnetic_order_without_4f_moments": "none"}, "notes_on_the_results": {"notes": ["Holes, whose edge lies at the zone-boundary point k = (0, 0.5, 0): 14.9 mₑ at 3° from b, 170 at 29° from [111] and 250 at 9° from [10−1], with a harmonic mean of 38.9. Their density-of-states mass, with all bands and valleys, is 16.4 mₑ. At the edge's own wavevector, the next band lies 0.03 eV lower. Among the states within 0.1 eV of the edge, that vertical distance falls to zero.", "The remaining notes are on the crystal's structure and ground state.", "Learned potentials relaxed some other structures of this formula and put them higher, and DFT didn't calculate them, so one may still be lower."], "on_the_method": {"known_error": "We have no test on crystals of molecules or on bands as narrow as its electrons' and holes', whose masses depend strongly on the functional, and whose real carriers often hop as small polarons."}}, "run_times": {"this_property": ["Our DFT code, r²SCAN+rVV10 single point with band energies, 4 runs (62 atoms, 18 k-points): from 14 s (bands at 45 k-points) to 79 s (bands at 320 k-points) on 16 vCPUs, summing to 3.2 min.", "BoltzTraP2, band interpolation and Boltzmann transport (62 atoms, 10 bands, 82 irreducible k-points): 6 s on 4 vCPUs (AMD EPYC).", "Together these used 51 vCPU-minutes."]}}